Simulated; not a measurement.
{"formula": "Rb2Sr2NpS6", "space_group": "C2/m", "property": "Mössbauer parameters", "of": {"nucleus": "237Np"}, "method": {"name": "r²SCAN+rVV10", "program": "dft", "known_error": "In our tests its isomer shifts missed 6 measured ones by 6 mm/s on average, of a range of 92."}, "notes": ["The parameters are for atoms at rest. They are calculated with harder PAW data than usual. Velocities are for the γ ray of 59.54 keV. The coupling is eQVzz, for the ground level's tabulated quadrupole moment Q of +3886 mb (Stone, IAEA, INDC(NDS)-0833, 2021).", "The isomer shift is against NpAl₂, from the density at the nucleus by a straight line that is fitted to the measured shifts of 6 sites. So few sites, of which only one is in a metal, make the known error itself unsure. The one of Np(VI) was missed by 16 mm/s when it was left out of the fit. We haven't compared this nucleus's calculated couplings with measured ones.", "Spin–orbit coupling is left out, which can move the gradients at and beside Np. In our tests it moved some heavy elements' by next to nothing, and Bi's in Bi₂Se₃ by over half.", "The gradients are those of the magnetic state, whose order, uneven filling of the orbitals or slight distortion can give a site a gradient or an asymmetry that the structure's symmetry forbids.", "The remaining notes are on the crystal's structure and ground state.", "A partly filled 5f shell has several states in r²SCAN, and a calculation can end in one that is up to 0.1 eV per atom above the lowest, with another gap and another ranking of the magnetic orders.", "The ground state's moments on neptunium are the spins alone, without the orbital moments that spin–orbit coupling brings. The real moments on neptunium, and their order, may be quite different, or they may vanish.", "r²SCAN puts the filled 5f levels of neptunium too high and the empty ones too low, so the real gap may be much wider than r²SCAN's.", "r²SCAN+rVV10 can choose the wrong magnetic order, or give one to a crystal that really has none."], "structure": {"cell": {"a": 7.317, "b": 12.346, "c": 8.027, "beta": 108.35}, "sites": [["Rb", "4g", 0, 0.1771, 0], ["Sr", "4h", 0, 0.3357, 0.5], ["Np", "2c", 0, 0, 0.5], ["S", "4i", 0.2185, 0, 0.3061], ["S", "8j", 0.2126, 0.1469, 0.6933]], "relaxed_in": "r²SCAN+rVV10", "starting_structure": "a calculated one from the Alexandria database"}, "values": {"sites": {"Np": {"isomer_shift_mm_per_s": -35, "quadrupole_coupling_mm_per_s": null}}}, "ground_state": {"method": "r²SCAN+rVV10", "program": "dft", "energy_above_hull_meV_per_atom": 99, "magnetic_order": "antiferromagnetic"}, "notes_on_the_results": {"notes": ["At Np the calculation gives a quadrupole coupling eQVzz of +6.20 mm/s, from Vzz = +3.17 at 51° to its shortest bond (to S) and η = 0.10, with Vzz in 10²¹ V/m².", "No quadrupole coupling is given as a value, since the f shell may be partly filled, and this calculation can't be relied on for which of its orbitals are filled.", "No hyperfine field is given, since at Np it usually comes mostly from the 5f electrons' orbital moment, which needs spin–orbit coupling.", "The remaining notes are on the crystal's structure and ground state.", "The spins lie 7.2 Å or more apart and hardly couple, so they would be paramagnetic at all but the lowest temperatures."]}, "run_times": {"this_property": ["r²SCAN+rVV10 single point with electric field gradients (22 atoms, 64 k-points, spin-polarised, 800 eV cutoff): 11 min on 16 vCPUs (Intel Xeon)."]}}